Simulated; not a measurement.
{"formula": "TaNiIrAl", "space_group": "F-43m", "property": "optical response and colour of a metal", "method": {"name": "r²SCAN", "program": "dft", "known_error": "In our tests on 21 metals, its reflectance near 633 nm missed the measured one by 4 percentage points in the median, but by 19 to 28 in copper, TiN and AuAl₂, and in an earlier test by 38 in VN."}, "notes": ["The spectrum is that of independent particles, without local fields or spin–orbit coupling. The free electrons' damping isn't calculated, but taken as 0.1 eV. The transitions between bands are smeared by 0.1 eV, and their lifetimes, which would smooth peaks and dips, are left out.", "A reflectance is a flat surface's at normal incidence, and the colour is that of its mirror reflection in daylight. They and ε are means over polarisations. The film is free-standing and has that mean ε, and the sunlight is AM1.5G. The sphere is far smaller than the wavelength, and a value for a range is a mean over photon energy. The dip is the lowest clear local minimum from 390 to 750 nm, and its place is only rough.", "These are the figures of the magnetic order that is given, and can change much with that order. The plasma energy and colour can be far off if the moments are false.", "The lowest plasmon is taken as the first energy at which ε₁ rises through zero with an ε₂ under 2, or under 5 if that zero is sharp. The strongest peak of energy loss can lie far higher. Over 8 eV ε₁ often grazes zero, so the plasmon can be many eV wide, and another zero could have counted. Its energy hasn't been tested against measurement.", "The remaining notes are on the crystal's structure and ground state.", "r²SCAN can give a metal moments that are too large, or that the real one lacks, and can choose the wrong order."], "values": {"unscreened_plasma_energy_of_free_electrons_eV": 2.86, "lowest_plasmon_eV": 19.2, "interband_onset_eV": null, "reflectance_percent": {"450 nm": 39, "550 nm": 49, "633 nm": 53, "650 nm": 52}, "permittivity_at_633_nm": {"ε1": 14, "ε2": 26}, "dip_in_reflectance": {"wavelength_nm": 460, "reflectance_percent": 38}, "interband_ε2": {"0.5 eV": 35, "0.75 eV": 7.9, "1 eV": 12, "1.25 eV": 16, "1.5 eV": 18, "2 eV": 27, "3 eV": 13, "5 eV": 12}, "colour_CIELAB": {"L*": 76, "a*": 1, "b*": 11, "C*": 11}, "sunlight_absorbed_by_an_opaque_piece_percent": 52, "daylight_through_a_10_nm_film_percent": 22, "absorption_of_a_small_sphere_in_water_um2_per_um3": {"400 to 700 nm": 9.9, "700 to 1350 nm": 3.0}, "mean_interband_ε2_from_800_to_2500_nm": 15}, "structure": {"cell": {"a": 6.114}, "sites": [["Ta", "4a", 0, 0, 0], ["Ni", "4c", 0.25, 0.25, 0.25], ["Ir", "4d", 0.75, 0.75, 0.75], ["Al", "4b", 0.5, 0.5, 0.5]], "relaxed_in": "r²SCAN", "starting_structure": "a calculated one from the Alexandria database"}, "ground_state": {"method": "r²SCAN", "program": "dft", "energy_above_hull_meV_per_atom": 82, "magnetic_order": "ferromagnetic"}, "notes_on_the_results": {"notes": ["The mean ε₁ first rises through zero at 0.70 eV, but with an ε₂ of 11 that is too damped to count as a plasmon. The lowest zero that is sharp, or has little loss, is the plasmon at 19.20 eV.", "Up to 8 eV, the mean ε₂ of the transitions between bands has local peaks of 27 at 2.0 eV and 25 at 3.9 eV. It is already over 1 at 0.3 eV, the lowest energy that is looked at, so no onset is given. A clear window, in which it stays under 1 just above the plasmon, is looked for only where the plasmon lies under 5 eV.", "Between 0.5 and 5 eV, a small sphere of it in water absorbs with its most prominent peak at 2.56 eV, where its cross-section for each volume is 14 μm² per μm³ and ε is 5.4 + 13i. By 5 eV that cross-section has risen further, to 45. The sphere's plasmon needs ε₁ near −3.5 and a small ε₂."]}, "run_times": {"this_property": ["r²SCAN single point with independent-particle optics (4 atoms, 15×15×15 k-mesh, 61 bands, k·p interpolation between the k-points, spin-polarised): 96 s on 4 vCPUs (Intel Xeon)."]}}